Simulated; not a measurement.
{"formula": "CaInAs", "space_group": "P4/nmm", "property": "relaxed structure and formation energy", "method": {"name": "r²SCAN+rVV10", "program": "dft"}, "notes": ["A learned potential took the relaxation's first steps, and DFT finished it. No distortion of lower symmetry was looked for, except any that an order of spins or orbitals brings, so the crystal may be unstable against one.", "The hull is built from a list of measured and predicted phases of these elements, in the same method. Most of those were relaxed by a learned potential and then loosely by DFT, which in a few left the potential's cell as it was.", "The states at the Fermi level are averaged over about 0.1 eV.", "The formation energy is relative to fcc Ca, fcc In and grey As.", "Our list of phases has no other structure of this formula, so none was compared."], "values": {"formation_energy_eV_per_atom": -0.878, "energy_above_hull_meV_per_atom": 57, "cohesive_energy_eV_per_atom": 3.52, "band_gap_eV": 0.0, "states_at_fermi_level_per_eV_per_atom": 0.28, "unenhanced_sommerfeld_coefficient_mJ_per_K2_per_mol_of_atoms": 0.66, "density_g_per_cm3": 4.75, "volume_Å3_per_atom": 26.8, "magnetic_order": "none", "dimensions_of_bonding": 3, "is_polar": false, "nearest_neighbours_Å": {"In–As": 2.54, "Ca–As": 2.96}, "neighbours": {"Ca": "5 As at 2.96 Å [CaAs₅ square pyramid]", "In": "1 As at 2.54 Å and 4 In at 3.15 Å", "As": "1 In at 2.54 Å and 5 Ca at 2.96 Å [AsInCa₅ octahedron]"}, "shortest_distances_of_other_pairs_Å": {"Ca–In": 3.68}, "lowest_mixture_of_other_formulas": [{"formula": "Ca3InAs3", "space_group": "Pnma", "share_of_atoms": 0.467, "formation_energy_eV_per_atom": -1.196, "structure_is_by_analogy": true}, {"formula": "CaIn2As2", "space_group": "P6_3/mmc", "share_of_atoms": 0.333, "formation_energy_eV_per_atom": -0.772, "structure_is_by_analogy": true}, {"formula": "CaIn2", "space_group": "P6_3/mmc", "share_of_atoms": 0.2, "formation_energy_eV_per_atom": -0.596, "structure_is_from": "the Materials Project"}], "energy_above_that_mixture_meV_per_atom": 57}, "structure": {"origin_choice": 2, "cell": {"a": 4.184, "c": 9.183}, "sites": [["Ca", "2c", 0.25, 0.25, 0.1583], ["In", "2c", 0.25, 0.25, 0.5586], ["As", "2c", 0.25, 0.25, 0.8356]], "relaxed_in": "r²SCAN+rVV10", "before_relaxation": {"source": "a calculated one from the Alexandria database", "space_group": "P4/nmm", "origin_choice": 2, "cell": {"a": 4.225, "c": 9.309}, "sites": [["Ca", "2c", 0.25, 0.25, 0.1583], ["In", "2c", 0.25, 0.25, 0.5596], ["As", "2c", 0.25, 0.25, 0.8374]]}}, "notes_on_the_results": {"notes": ["Through its 5 As, Ca shares edges with 8 Ca, and corners with 4 Ca (Ca–As–Ca 178°). That count leaves out In.", "No moments survive from a start with parallel spins."], "on_the_method": {"known_error": "On compounds with a large volume per atom in our tests, it missed measured formation enthalpies by 0.06 eV per atom and volumes by 1.7% on average. Its competing phases and elements may have used any of our builds. Put on one zero, their energies agreed within 0.13 meV per atom in nine of ten, but about one magnetic run in fifty ended in another state."}}, "run_times": {"relaxation_and_ground_state": ["The learned potential PET-MAD, first guess at the structure, which DFT may not use (6 atoms): 15 s on 4 vCPUs (AMD EPYC).", "r²SCAN+rVV10 single point, 4 runs (6 atoms): from 8 s (196 k-points, light settings) to 14 s (576 k-points) on 4 vCPUs (AMD EPYC), summing to 41 s.", "r²SCAN+rVV10 relaxation (6 atoms, 256 k-points, 6 steps): 17 s on 4 vCPUs (AMD EPYC).", "r²SCAN+rVV10 single point with band energies (6 atoms, 294 k-points, bands at 144 k-points): 6 s on 16 vCPUs (AMD EPYC).", "Together these used 6.5 vCPU-minutes."]}}